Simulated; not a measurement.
{"formula": "HfCo2Ga3", "space_group": "P6/mmm", "property": "Bader charges", "method": {"name": "r²SCAN, with Bader's analysis of the density", "program": "our DFT code", "known_error": "In our tests on over 100 crystals, our DFT code's and VASP's mean charges of an element differed by 0.01 e in the median, and by about 0.3 e at most, in perchlorates, where our DFT code's match a calculation with all the electrons."}, "notes": ["A Bader charge is not an oxidation state: in a salt it's usually smaller, and in an alloy it also counts how the atoms share the space.", "Our own script averages the atoms' charges, and gives any maximum of the density on a bond between two like atoms of a non-metal or metalloid to those atoms.", "Electrons between the atoms, as in an electride, count as an atom's unless the density has a maximum there.", "The values leave out spin–orbit coupling.", "The remaining notes are on the crystal's structure and ground state.", "r²SCAN puts the magnetic metals Cr, Fe and Co too low in energy beside many of their compounds, so one that has been made can seem unstable, most of all where that element is among its competing phases."], "caution": "The crystal's structure or ground state is in some doubt; see the notes after the results.", "structure": {"cell": {"a": 4.992, "c": 3.915}, "sites": [["Hf", "1a", 0, 0, 0], ["Co", "2c", "1/3", "2/3", 0], ["Ga", "3g", 0.5, 0, 0.5]], "relaxed_in": "r²SCAN", "starting_structure": "a calculated one from the Alexandria database"}, "values": {"mean_charges_e": {"Hf": 1.57, "Co": -0.62, "Ga": -0.11}, "mean_basin_volumes_Å3": {"Hf": 15.5, "Co": 13.5, "Ga": 14.0}}, "ground_state": {"method": "r²SCAN", "program": "our DFT code", "energy_above_hull_meV_per_atom": 99, "magnetic_order": "antiferromagnetic", "kind_of_order_is_decided_in_this_method": false}, "notes_on_the_results": {"notes": ["The remaining notes are on the crystal's structure and ground state.", "The magnetic order is undecided, since the lowest states are too close to rank with confidence. DFT often gives a metal weak moments that the real one lacks, so this one's may not be real."]}, "run_times": {"this_property": ["Our DFT code, r²SCAN single point with Bader charges (12 atoms, 700 k-points, spin-polarised): 79 s on 16 vCPUs (Intel Xeon)."]}}